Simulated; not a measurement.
{"formula": "MgCdSe2", "space_group": "Cm", "property": "dielectric response", "method": {"name": "r²SCAN perturbation theory for the field, and r²SCAN+rVV10 finite displacements for the vibrations, at 0 K", "program": "dft", "known_error": "In our tests against measurements, in r²SCAN, electronic permittivities of main-group and closed-shell compounds were typically 4% too high (65 crystals), and static ones under 20 were 4% off (85, mostly measured at room temperature)."}, "notes": ["The indices and the reflectance, at normal incidence, hold well below the gap and above the vibrations, and the polarisability is by Clausius and Mossotti's relation. A single permittivity is a mean over directions, and the single index and the reflectance follow from the mean electronic permittivity. The principal indices are listed lowest first, and the birefringence is their spread.", "Tensors have x along a and y in the plane of a and b, and a Born tensor is that of the atom at its site's listed position, with a row for each direction of the field. An element's sites are numbered in the structure's order.", "The listed frequencies are harmonic, at Γ and transverse, with each degenerate set given once. Stability away from Γ wasn't calculated.", "The static permittivity is for a cell that keeps its shape, so it leaves out any part from a piezoelectric strain.", "The remaining notes are on the crystal's structure and ground state.", "The gap in r²SCAN+rVV10 is typically 20 to 30% too narrow, by our tests."], "values": {"static_permittivity": 7.99, "electronic_permittivity": 5.17, "ionic_permittivity": 2.82, "refractive_index": 2.27, "principal_refractive_indices": [2.267, 2.272, 2.282], "birefringence": 0.014, "reflectance_below_the_gap": 0.151, "electronic_polarisability_Å3_per_formula_unit": 15.1, "static_permittivity_tensor": [[8.0, 0, 0], [0, 8.06, 0], [0, 0, 7.92]], "electronic_permittivity_tensor": [[5.15, 0, -0.01], [0, 5.21, 0], [-0.01, 0, 5.15]], "born_charges_e": [{"site": "Mg1", "mean": 1.92, "tensor": [[1.88, 0, 0.2], [0, 1.89, 0], [-0.12, 0, 1.99]]}, {"site": "Mg2", "mean": 1.92, "tensor": [[1.93, 0, -0.15], [0, 1.83, 0], [0.13, 0, 2.01]]}, {"site": "Cd1", "mean": 2.15, "tensor": [[2.17, 0, -0.18], [0, 2.19, 0], [0.11, 0, 2.08]]}, {"site": "Cd2", "mean": 2.14, "tensor": [[2.15, 0, 0.14], [0, 2.22, 0], [-0.12, 0, 2.06]]}, {"site": "Se1", "mean": -2.07, "tensor": [[-1.99, 0, 0.02], [0, -2.15, 0], [-0.04, 0, -2.05]]}, {"site": "Se2", "mean": -2.05, "tensor": [[-2.02, 0, 0], [0, -2.13, 0], [0, 0, -2.01]]}, {"site": "Se3", "mean": -2.0, "tensor": [[-2.07, 0, -0.01], [0, -1.91, 0], [0.03, 0, -2.02]]}, {"site": "Se4", "mean": -2.01, "tensor": [[-2.03, 0, -0.01], [0, -1.94, 0], [0.02, 0, -2.05]]}], "infrared_active_frequencies_cm-1": [36, 40, 55, 63, 70, 76, 136, 146, 161, 172, 173, 176, 177, 180, 187, 275, 279, 282, 283, 287, 297], "permittivity_that_each_adds": [0.0, 0.0, 0.09, 0.0, 0.02, 0.12, 0.13, 0.06, 0.04, 0.44, 0.22, 0.05, 0.13, 0.37, 0.01, 0.14, 0.11, 0.23, 0.37, 0.27, 0.02], "other_optical_frequencies_cm-1": [], "highest_polar_longitudinal_frequency_cm-1": 320}, "structure": {"cell": {"a": 14.108, "b": 4.259, "c": 7.348, "beta": 100.14}, "sites": [["Mg", "2a", 0, 0, 0], ["Mg", "2a", 0.2521, 0, 0.752], ["Cd", "2a", 0.5024, 0, 0.5028], ["Cd", "2a", 0.7501, 0, 0.2446], ["Se", "2a", 0.068, 0, 0.6984], ["Se", "2a", 0.312, 0, 0.4428], ["Se", "2a", 0.5593, 0, 0.1789], ["Se", "2a", 0.8154, 0, 0.9283]], "relaxed_in": "r²SCAN+rVV10", "starting_structure": "a calculated one from the Alexandria database"}, "ground_state": {"method": "r²SCAN+rVV10", "program": "dft", "energy_above_hull_meV_per_atom": 13, "magnetic_order": "none"}, "notes_on_the_results": {"notes": ["Of the 2.82 that the ions add to the mean permittivity, 0.44 comes from the vibration at 172 cm⁻¹ (kinetic energy 66% Se and 34% Cd), 0.37 from that at 283 cm⁻¹ (83% Mg and 16% Se) and 0.37 from that at 180 cm⁻¹ (75% Se and 24% Cd). The lowest vibration that adds 0.1 or more is at 76 cm⁻¹ (55% Se, 28% Cd and 16% Mg), and adds 0.12. The polar vibrations' mean frequency, weighted by what each adds and taken over inverse squares, is 175 cm⁻¹. That leaves out those under 70 cm⁻¹, which together add only 0.09.", "The lowest optical vibration's kinetic energy is 64% Cd and 35% Se, and the highest one's 90% Mg."]}, "run_times": {"this_property": ["r²SCAN+rVV10 finite-difference Γ-point phonons with their ground state (8 atoms, 80 k-points): 1.8 min on 16 vCPUs (AMD EPYC).", "r²SCAN DFPT permittivity and Born charges with their ground state (8 atoms, 80 k-points, 360-point k-mesh for the density and further k-points of its own for the field's response): 80 s on 16 vCPUs (AMD EPYC).", "Together these used 50 vCPU-minutes."]}}